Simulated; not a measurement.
{"formula": "MgTi2O5", "space_group": "Cmcm", "property": "surface energy and band edges", "of": {"face": "(1 0 0)", "termination": "MgTi2O5, with MgTi2O5 at 1.86 Å beneath it as cut"}, "method": {"name": "r²SCAN on a slab, with HSE06 for the band edges that are marked so", "program": "dft", "known_error": "In our tests on ten faces, ionisation energies were on average 0.4 eV off in HSE06 and 0.8 in r²SCAN, and up to 1.1 and 1.7 too low (MgO), and seven faces' affinities 0.3 and 0.4 eV off on average, and up to 0.9 and 1.2; the surface energy is untested."}, "notes": ["The band edges are the crystal's own, and leave out the face's states in the gap.", "The cut breaks 8.2 Ti–O (1.94 Å) and 4.1 Mg–O (2.05 Å) bonds per nm², for the two new faces together.", "The slab is bare and stoichiometric. A learned potential (PET-OMat) chose its cut and starting positions, from which r²SCAN relaxed it, with its middle held. A reconstruction may have been missed.", "The remaining notes are on the crystal's structure and ground state.", "In a wide-gap oxide of Ti, V, Nb, Ta, Mo or W, the gap in r²SCAN is typically 0 to 15% below the measured edge of absorption, by our tests."], "values": {"surface_energy_J_per_m2": 1.03, "ionisation_energy_eV": 7.0, "electron_affinity_eV": 3.74, "ionisation_energy_hse06_eV": 7.72, "electron_affinity_hse06_eV": 3.23, "gap_at_face_eV": 2.79, "filled_surface_states_above_valence_top_eV": 0.48, "tensile_surface_stress_averaged_over_directions_N_per_m": 2.1, "outer_atoms_move_out_from_slab_middle_A": {"O": {"least": -0.01, "greatest": 0.18}, "Ti": -0.1, "Mg": -0.07}}, "structure": {"cell": {"a": 3.728, "b": 9.724, "c": 10.015}, "sites": [["Mg", "4c", 0, 0.196, 0.25], ["Ti", "8f", 0, 0.1328, 0.5672], ["O", "4c", 0, 0.7833, 0.25], ["O", "8f", 0, 0.0465, 0.113], ["O", "8f", 0, 0.3137, 0.0623]], "relaxed_in": "r²SCAN", "starting_structure": "a calculated one from the Materials Project", "slab": {"atoms": 144, "thickness_A": 16.8, "surface_cell": {"a": 9.72, "b": 10.02, "gamma": 90.0}}}, "ground_state": {"method": "r²SCAN", "program": "dft", "energy_above_hull_meV_per_atom": 0, "magnetic_order": "none"}, "run_times": {"this_property": ["The learned potential PET-OMat, first guess at the structure, which DFT may not use (16 atoms): 10 s on 4 vCPUs (Intel Xeon).", "The learned potential PET-OMat, screening and relaxations of candidate slabs, 4 runs: from 44 s (at most 128 atoms, 1 face) to 4.0 min (at most 128 atoms, 13 faces) on 16 vCPUs, summing to 9.2 min.", "r²SCAN relaxation in a fixed cell, 8 runs (cell with vacuum): from 68 s (32 atoms, 25 k-points, 4 steps) to 12 min (144 atoms, 4 k-points, 6 steps) on 16 vCPUs, summing to 34 min.", "r²SCAN single point, 12 runs (cell with vacuum): from 21 s (48 atoms, 36 k-points) to 2.6 min (144 atoms, 6 k-points) on 16 vCPUs, summing to 11 min.", "r²SCAN single point, 5 runs: from 4 s (16 atoms, 108 k-points) to 16 s (32 atoms, 16 k-points, cell with vacuum) on 4 vCPUs (AMD EPYC), summing to 56 s.", "r²SCAN single point with band energies, 4 runs (cell with vacuum): from 65 s (48 atoms, 36 k-points, bands at 43 k-points) to 4.2 min (96 atoms, 18 k-points, bands at 21 k-points) on 16 vCPUs (AMD EPYC), summing to 12 min.", "r²SCAN single point with band energies, 2 runs (16 atoms, bands at 1 k-point): 4 s (30 k-points) and 5 s (54 k-points) on 4 vCPUs (AMD EPYC).", "HSE06 single point with band energies (16 atoms, 30 k-points, bands at 3 k-points): 68 s on 16 vCPUs (Intel Xeon).", "HSE06 single point, 3 runs (cell with vacuum): from 4.0 min (32 atoms, 16 k-points) to 40 min (64 atoms, 4 k-points) on 16 vCPUs, summing to 57 min.", "HSE06 single point (96 atoms, 4 k-points, cell with vacuum): 26 min on 32 vCPUs (AMD EPYC).", "Together these used 47 vCPU-hours.", "These runs were for 4 cuts of its faces together."]}}